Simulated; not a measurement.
{"formula": "MnCo3Sb12", "space_group": "R-3", "property": "Bader charges", "method": {"name": "r²SCAN, with Bader's analysis of the density", "program": "our DFT code", "known_error": "In our tests on over 100 crystals, our DFT code's and VASP's mean charges of an element differed by 0.01 e in the median, and by about 0.3 e at most, in perchlorates, where our DFT code's match a calculation with all the electrons."}, "notes": ["Sites are numbered by element in the order of the structure's list, and are given only where an element's atoms differ by 0.05 e or more.", "A Bader charge is not an oxidation state: in a salt it's usually smaller, and in an alloy it also counts how the atoms share the space.", "Our own script averages the atoms' charges, and gives any maximum of the density on a bond between two like atoms of a non-metal or metalloid to those atoms.", "Electrons between the atoms, as in an electride, count as an atom's unless the density has a maximum there.", "The values leave out spin–orbit coupling.", "The remaining notes are on the crystal's structure and ground state.", "r²SCAN puts the magnetic metals Cr, Fe and Co too low in energy beside many of their compounds, so one that has been made can seem unstable, most of all where that element is among its competing phases.", "r²SCAN can give a metal moments that are too large, or that the real one lacks, and can choose the wrong order."], "structure": {"cell": {"a": 12.988, "c": 7.876}, "sites": [["Mn", "3a", 0, 0, 0], ["Co", "9e", 0.5, 0, 0], ["Sb", "18f", 0.0063, 0.1765, 0.8258], ["Sb", "18f", 0.0577, 0.7837, 0.6165]], "relaxed_in": "r²SCAN", "starting_structure": "a guess, made by putting other elements into another crystal's structure, and relaxing or resizing it with learned potentials"}, "values": {"mean_charges_e": {"Mn": 0.47, "Co": -0.22, "Sb": 0.02}, "charges_of_unlike_sites_e": {"Sb1": -0.07, "Sb2": 0.1}, "mean_basin_volumes_Å3": {"Mn": 13.3, "Co": 13.8, "Sb": 27.2}}, "ground_state": {"method": "r²SCAN", "program": "our DFT code", "energy_above_hull_meV_per_atom": 29, "magnetic_order": "ferrimagnetic"}, "run_times": {"this_property": ["Our DFT code, r²SCAN single point with Bader charges (16 atoms, 256 k-points, spin-polarised): 73 s on 16 vCPUs (AMD EPYC)."]}}